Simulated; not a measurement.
{"formula": "Sr2ScPt4Si3", "space_group": "P-4m2", "property": "relaxed structure and formation energy", "method": {"name": "r²SCAN", "program": "our DFT code", "known_error": "On alloys and other crystals with few anions or none in our tests, it missed measured formation enthalpies by 0.05 eV per atom and volumes by 1.5% on average. Its competing phases and elements may have used any of our builds. Put on one zero, their energies agreed within 0.13 meV per atom in nine of ten, but about one magnetic run in fifty ended in another state."}, "notes": ["A learned potential took the relaxation's first steps, and DFT finished it. No distortion of lower symmetry was looked for, except any that an order of spins or orbitals brings, so the crystal may be unstable against one.", "The values with spin–orbit coupling rest on a further run, with no atom moved. All the others leave it out. In our tests on six compounds, our DFT code and VASP differed by 0.01 eV per atom on average in the coupling's effect on the formation energy.", "The hull is built from a list of measured and predicted phases of these elements, in the same method. Most of those were relaxed by a learned potential and then loosely by DFT, which in a few left the potential's cell as it was.", "In our tests the cohesive energies of 22 transition metals missed by 0.4 eV per atom on average, and a compound carries its elements' errors in proportion.", "The states at the Fermi level are averaged over about 0.1 eV.", "A label such as Pt1 counts that element's sites, in the structure's order.", "Our list of phases has no other structure of this formula, so none was compared."], "structure": {"cell": {"a": 4.294, "c": 10.447}, "sites": [["Sr", "2g", 0, 0.5, 0.2596], ["Sc", "1a", 0, 0, 0], ["Pt", "1c", 0.5, 0.5, 0.5], ["Pt", "1d", 0, 0, 0.5], ["Pt", "2g", 0, 0.5, 0.8526], ["Si", "1b", 0.5, 0.5, 0], ["Si", "2g", 0, 0.5, 0.6198]], "relaxed_in": "r²SCAN", "before_relaxation": {"source": "a calculated one from the Alexandria database", "space_group": "P-4m2", "cell": {"a": 4.323, "c": 10.477}, "sites": [["Sr", "2g", 0, 0.5, 0.2597], ["Sc", "1a", 0, 0, 0], ["Pt", "1c", 0.5, 0.5, 0.5], ["Pt", "1d", 0, 0, 0.5], ["Pt", "2g", 0, 0.5, 0.8525], ["Si", "1b", 0.5, 0.5, 0], ["Si", "2g", 0, 0.5, 0.6191]]}}, "values": {"formation_energy_eV_per_atom": -1.031, "energy_above_hull_meV_per_atom": 117, "cohesive_energy_eV_per_atom": 5.47, "band_gap_eV": 0.0, "states_at_fermi_level_per_eV_per_atom": 0.4, "unenhanced_sommerfeld_coefficient_mJ_per_K2_per_mol_of_atoms": 0.94, "density_g_per_cm3": 9.35, "volume_Å3_per_atom": 19.26, "magnetic_order": "none", "formation_energy_with_spin_orbit_eV_per_atom": -1.014, "band_gap_with_spin_orbit_eV": 0.0, "states_at_fermi_level_with_spin_orbit_per_eV_per_atom": 0.41, "dimensions_of_bonding": 3, "is_polar": false, "nearest_neighbours_Å": {"Pt–Si": 2.43, "Sc–Pt": 2.64, "Sr–Pt": 3.25}, "neighbours": {"Sr": "8 Pt (4 at 3.25 and 4 at 3.30 Å), 6 Si (4 at 3.29 and 2 at 3.46 Å) and 2 Sc at 3.46 Å [1 more Si at 3.76 Å]", "Sc": "4 Pt at 2.64 Å, 4 Si at 3.04 Å and 4 Sr at 3.46 Å [distorted cuboctahedron]", "Pt1 and Pt2": "4 Si at 2.49 Å, 4 Pt at 3.04 Å and 4 Sr at 3.30 Å", "Pt3": "3 Si (1 at 2.43 and 2 at 2.64 Å), 2 Sc at 2.64 Å and 4 Sr at 3.25 Å", "Si1": "4 Pt at 2.64 Å, 4 Sc at 3.04 Å and 4 Sr at 3.46 Å [distorted cuboctahedron]", "Si2": "5 Pt (1 at 2.43 and 4 at 2.49 Å) and 4 Sr at 3.29 Å [1 more Sr at 3.76 Å]"}, "shortest_distances_of_other_pairs_Å": {"Si–Si": 3.94}, "lowest_mixture_of_other_formulas": [{"formula": "SrPtSi", "space_group": "P2_13", "share_of_atoms": 0.45, "formation_energy_eV_per_atom": -1.095, "structure_is_from": "the Materials Project"}, {"formula": "Sc2Pt3Si2", "space_group": "Pbam", "share_of_atoms": 0.35, "formation_energy_eV_per_atom": -1.274, "structure_is_from": "the Materials Project"}, {"formula": "SrPt2Si", "space_group": "Cmcm", "share_of_atoms": 0.2, "formation_energy_eV_per_atom": -1.045, "structure_is_from": "our own calculations"}], "energy_above_that_mixture_meV_per_atom": 117}, "notes_on_the_results": {"notes": ["The formation energy is relative to fcc Sr (ferromagnetic in r²SCAN, unlike the real metal; the moments lower that metal by about 8 meV per Sr atom), hcp Sc (ferromagnetic in r²SCAN, unlike the real metal; the moments lower that metal by about 40 meV per Sc atom), fcc Pt and diamond Si.", "No lower state came from starting with parallel spins."]}, "run_times": {"relaxation_and_ground_state": ["The learned potential PET-MAD, first guess at the structure, which DFT may not use (10 atoms): 12 s on 4 vCPUs (AMD EPYC).", "Our DFT code, r²SCAN single point, 5 runs (10 atoms): from 15 s (192 k-points, light settings) to 33 s (432 k-points) on 4 vCPUs (Intel Xeon), summing to 2.2 min.", "Our DFT code, r²SCAN relaxation (10 atoms, 196 k-points, 5 steps): 35 s on 4 vCPUs (Intel Xeon).", "Our DFT code, r²SCAN single point with band energies (10 atoms, 256 k-points, bands at 115 k-points): 11 s on 16 vCPUs (AMD EPYC).", "Our DFT code, r²SCAN single point with density of states (10 atoms, 147 k-points, 1,176-point k-mesh for the density of states): 18 s on 16 vCPUs (Intel Xeon).", "Our DFT code, r²SCAN+SOC single point with density of states (10 atoms, 147 k-points, 1,176-point k-mesh for the density of states): 79 s on 16 vCPUs (Intel Xeon).", "Together these used 41 vCPU-minutes."]}}